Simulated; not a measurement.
{"formula": "Cs2MnGeCl6", "space_group": "Fm-3m", "property": "orbital make-up of the electronic states", "method": {"name": "r²SCAN+U+rVV10 (U = 1.7 eV on Mn), with Löwdin's projections of the states", "program": "our DFT code", "known_error": "In our tests on eleven compounds of Cr to Ni, VASP's U, which acts on other orbitals than our DFT code's, gave the d states 1 to 9 points more of the valence edge, in one made the lowest empty state another band's, and moved the d states' centre up by up to 0.4 eV and the anion's p down by up to 0.6 in the five where those were compared, while another choice of orbitals often changes a share by 10 to 60% of itself."}, "notes": ["Our DFT code projects the states on free atoms' orbitals, made orthogonal by Löwdin's method, and our own script averages over energy, so counts and shares are approximate.", "A shell's centre is the mean energy of the middle 80% of its filled states, over all its element's atoms, and its marks are the means around their 10% and 90% points. Its count includes its share of the bonds, so a formally empty shell has one too.", "Energies are from the valence-band top, and states are counted down to −12 eV, or −17 for Cs 5p, Ge 4s, Ge 4p and Cl 3p. A shell may have gaps between its marks, so its centre is a mean and needn't be a level. Weight in a distant band can pull a mark far out, and the centre too.", "The U lowers the filled states of the shell that it acts on and raises the empty ones, so these figures depend on its size.", "The shares of the highest filled and the lowest empty state are means over any states that are degenerate with them. Those within 0.3 eV can differ, since a flatter band nearby can outweigh that state.", "The rest of the states lies in shells that aren't named, such as most elements' outer s, or in no orbital, as between the atoms. Most metals' empty p shells aren't projected on, so their neighbours' counts and shares take in part of that weight.", "The empty d shell of Cs isn't projected on, so the other atoms' shares take in part of that weight.", "These states are calculated without spin–orbit coupling, which would split Cs 5p.", "The remaining notes are on the crystal's structure and ground state.", "In our tests on five chlorides and bromides, the gap in r²SCAN with a U was up to 1.5 eV too narrow.", "r²SCAN+U+rVV10 can choose the wrong magnetic order, or give one to a crystal that really has none."], "structure": {"cell": {"a": 10.339}, "sites": [["Cs", "8c", 0.25, 0.25, 0.25], ["Mn", "4a", 0, 0, 0], ["Ge", "4b", 0.5, 0.5, 0.5], ["Cl", "24e", 0.2446, 0, 0]], "relaxed_in": "r²SCAN+U+rVV10 (U = 1.7 eV on Mn)", "starting_structure": "a calculated one from the Open Quantum Materials Database"}, "values": {"filled_shells": {"Cs 5p": {"electrons_per_atom": 6.0, "centre_eV": -7.17, "lower_mark_eV": -7.3, "upper_mark_eV": -6.8}, "Mn 3d": {"electrons_per_atom": 5.2, "centre_eV": -3.41, "lower_mark_eV": -4.7, "upper_mark_eV": -1.5}, "Ge 4s": {"electrons_per_atom": 1.9, "centre_eV": -6.0, "lower_mark_eV": -9.6, "upper_mark_eV": -0.5}, "Ge 4p": {"electrons_per_atom": 1.5, "centre_eV": null, "lower_mark_eV": null, "upper_mark_eV": -2.3}, "Cl 3p": {"electrons_per_atom": 5.6, "centre_eV": -2.63, "lower_mark_eV": -4.7, "upper_mark_eV": -1.6}}, "shares_within_0.3_eV_of_the_valence_band_top_percent": {"Cl 3p": 58, "Ge 4s": 21, "Mn 3d": 16, "Ge 4p": 2, "the rest": 3}, "shares_within_0.3_eV_of_the_conduction_band_bottom_percent": {"Ge 4p": 53, "Mn 3d": 12, "Cl 3p": 6, "the rest": 29}, "shares_of_the_highest_filled_state_percent": {"Cl 3p": 60, "Ge 4s": 21, "Mn 3d": 14, "Ge 4p": 2, "the rest": 3}, "shares_of_the_lowest_empty_state_percent": {"Ge 4p": 57, "Mn 3d": 5, "Cl 3p": 3, "the rest": 35}}, "ground_state": {"method": "r²SCAN+U+rVV10", "program": "our DFT code", "energy_above_hull_meV_per_atom": 21, "magnetic_order": "antiferromagnetic"}, "repeats": [{"of": "the analysis of the shells", "report": ["Where the record gives no value, any figure that this repeat has for it isn't a value either.", "Our own script projected VASP's r²SCAN+U+rVV10 states of our DFT code's structure on free atoms' orbitals, made orthogonal by Löwdin's method, so counts and shares are approximate.", "Filled states per atom, of the shells that this analysis covers, with their centre, and in brackets their mean energies around the 10% and the 90% mark: Cs 5p, 6.0 electrons at −7.20 eV (−7.30 to −6.85); Mn 3d, 5.2 electrons at −3.05 eV (−4.44 to −1.33); Ge 4s, 1.9 electrons at −6.01 eV (−9.62 to −0.50); Ge 4p, 1.5 electrons at −5.87 eV (−15.01 to −2.35); Cl 3p, 5.6 electrons at −2.68 eV (−4.66 to −1.65).", "Energies are from the valence-band top, and states are counted down to −12 eV, or −17 for Cs 5p, Ge 4s, Ge 4p and Cl 3p. A shell may have gaps between its marks, and a little weight in a distant band can pull either one far out.", "The highest energy at which Cs 5p holds most of the states is −7.05 eV, and the next band begins 1.75 eV above that.", "VASP's U acts on other orbitals than our DFT code's. In our tests on eleven crystals it gave the metal's d states 1 to 9 percentage points more of the valence edge, and in one the lowest empty state was another band's. It put the d states' centre up to 0.4 eV higher in the five where that was compared, and in two of those the anion's p centre 0.3 to 0.6 eV lower."]}, {"of": "the analysis of the band edges", "report": ["Where the record gives no value, any figure that this repeat has for it isn't a value either.", "Our own script projected VASP's r²SCAN+U+rVV10 states of our DFT code's structure on free atoms' orbitals, made orthogonal by Löwdin's method, so counts and shares are approximate.", "States within 0.3 eV of the valence-band top: 56% Cl 3p, 20% Ge 4s, 18% Mn 3d, 2% Ge 4p and 3% in other orbitals. The highest filled state itself is 58% Cl 3p, 21% Ge 4s, 16% Mn 3d, 2% Ge 4p and 3% in other orbitals.", "States within 0.3 eV of the conduction-band bottom: 54% Ge 4p, 11% Mn 3d, 6% Cl 3p and 29% in other orbitals. The lowest empty state itself is 57% Ge 4p, 6% Mn 3d, 3% Cl 3p and 34% in other orbitals.", "The analysis covers only Mn 3d, Ge 4s, Ge 4p and Cl 3p, so any other shell, such as the s of Cs and Mn, counts among the other orbitals, however large its part.", "VASP's U acts on other orbitals than our DFT code's. In our tests on eleven crystals it gave the metal's d states 1 to 9 percentage points more of the valence edge, and in one the lowest empty state was another band's. It put the d states' centre up to 0.4 eV higher in the five where that was compared, and in two of those the anion's p centre 0.3 to 0.6 eV lower."]}], "notes_on_the_results": {"notes": ["Part of Ge 4p lies far down, among the s bands, which pull its lower mark down to −15.0 eV, and can pull its centre too, which comes out at −5.89 eV, so neither is given as a value.", "The highest energy at which Cs 5p holds most of the states is −7.04 eV, and the next band begins 1.80 eV above that."]}, "run_times": {"this_property": ["Our DFT code, r²SCAN+U+rVV10 single point with density of states (20 atoms, 4×4×4 k-mesh, 9×9×9 k-mesh for the density of states, spin-polarised): 57 s on 16 vCPUs (Intel Xeon)."]}}